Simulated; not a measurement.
{"formula": "Sc2MgRh", "space_group": "P4/mmm", "property": "plasma frequency and Fermi velocity", "method": {"name": "r²SCAN", "program": "The DFT code and BoltzTraP2 26.3.1", "known_error": "In our tests on 28 metals, its plasma frequencies missed the measured ones by 13% in the median and were mostly too high, most of all in the magnets Fe and FeSn, at 1.7 and 2.6 times the measured."}, "notes": ["BoltzTraP2 interpolated the bands from 594 irreducible k-points. The sums over the Fermi surface are at 300 K, without spin–orbit coupling. The plasma frequency is Drude's, unscreened. All electrons are taken to have one mean free path λ, which isn't calculated. Correlations that make electrons heavier are left out."], "structure": {"cell": {"a": 3.274, "c": 7.463}, "sites": [["Sc", "2g", 0, 0, 0.2922], ["Mg", "1c", 0.5, 0.5, 0], ["Rh", "1d", 0.5, 0.5, 0.5]], "relaxed_in": "r²SCAN", "starting_structure": "a calculated one from the Alexandria database"}, "values": {"plasma_frequency_eV": 4.18, "rms_fermi_velocity_1e5_m_per_s": 4.45, "resistivity_times_mean_free_path_1e-16_ohm_m2": 13.5, "lowest_plasma_frequency_eV": 3.4, "highest_plasma_frequency_eV": 4.51, "resistivity_times_mean_free_path_along_best_axis_1e-16_ohm_m2": 12.2, "resistivity_times_mean_free_path_along_worst_axis_1e-16_ohm_m2": 17.3}, "ground_state": {"method": "r²SCAN", "program": "dft", "energy_above_hull_meV_per_atom": 10, "magnetic_order": "none"}, "notes_on_the_results": {"notes": ["The plasma frequency is 4.51 eV in the ab plane and 3.40 along c, with a root mean square of 4.18. On their own k-mesh, these sums have 0.68 states per eV and atom at the Fermi level.", "The resistivity times λ is 12.2 × 10⁻¹⁶ Ω m² in the ab plane and 17.3 along c, with a harmonic mean of 13.5.", "The remaining notes are on the crystal's structure and ground state.", "The crystal's relaxation began in space group Pmmm with 4 atoms in the primitive cell, and ended within 0.03 Å of the higher symmetry of space group P4/mmm."]}, "run_times": {"this_property": ["r²SCAN single point with band energies, 5 runs (4 atoms, 576 k-points): from 11 s (bands at 105 k-points) to 20 s (bands at 594 k-points) on 4 vCPUs (AMD EPYC), summing to 76 s.", "BoltzTraP2, band interpolation and Boltzmann transport, 3 runs (4 atoms, 4 bands): from 7 s (105 irreducible k-points) to 10 s (594 irreducible k-points) on 4 vCPUs (AMD EPYC), summing to 24 s.", "Together these used 6.7 vCPU-minutes."]}}